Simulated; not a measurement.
{"formula": "NiTe", "space_group": "P4/nmm", "property": "relaxed structure and formation energy", "method": {"name": "r²SCAN+rVV10", "program": "dft", "known_error": "On layered crystals in our tests, it missed measured formation enthalpies by 0.08 eV per atom and volumes by 1.9% on average. Its competing phases and elements may have used any of our builds. Put on one zero, their energies agreed within 0.13 meV per atom in nine of ten, but about one magnetic run in fifty ended in another state."}, "notes": ["A learned potential took the relaxation's first steps, and DFT finished it. No distortion of lower symmetry was looked for, except any that an order of spins or orbitals brings, so the crystal may be unstable against one.", "The values with spin–orbit coupling rest on a further run, with no atom moved and the spins started along c. All the others leave it out.", "The hull is built from a list of measured and predicted phases of these elements, in the same method. Most of those were relaxed by a learned potential and then loosely by DFT, which in a few left the potential's cell as it was.", "In our tests the cohesive energies of 22 transition metals missed by 0.4 eV per atom on average, and a compound carries its elements' errors in proportion.", "The states at the Fermi level are averaged over about 0.1 eV.", "The formation energy is relative to ferromagnetic fcc Ni and trigonal Te."], "caution": "Some of these results are doubtful; see the notes after them.", "values": {"formation_energy_eV_per_atom": -0.17, "energy_above_hull_meV_per_atom": 38, "cohesive_energy_eV_per_atom": 3.88, "band_gap_eV": 0.0, "states_at_fermi_level_per_eV_per_atom": 0.57, "unenhanced_sommerfeld_coefficient_mJ_per_K2_per_mol_of_atoms": 1.34, "density_g_per_cm3": 7.45, "volume_Å3_per_atom": 20.75, "magnetic_order": "antiferromagnetic", "kind_of_order_is_decided_in_this_method": true, "net_moment_μB_per_formula_unit": 0.0, "formation_energy_with_spin_orbit_eV_per_atom": -0.165, "band_gap_with_spin_orbit_eV": 0.0, "states_at_fermi_level_with_spin_orbit_per_eV_per_atom": 0.58, "dimensions_of_bonding": 2, "is_polar": false, "nearest_neighbours_Å": {"Ni–Te": 2.5}, "neighbours": {"Ni": "4 Te at 2.50 Å and 4 Ni at 2.62 Å [NiTe₄ tetrahedron, angles 95 to 117°]", "Te": "4 Ni at 2.50 Å"}, "lowest_mixture_of_other_formulas": [{"formula": "Ni3Te4", "space_group": "Fd-3m", "share_of_atoms": 0.583, "formation_energy_eV_per_atom": -0.23, "structure_is_by_analogy": true}, {"formula": "Ni3Te2", "space_group": "R32", "share_of_atoms": 0.417, "formation_energy_eV_per_atom": -0.168, "structure_is_by_analogy": true}], "energy_above_that_mixture_meV_per_atom": 34}, "measured": ["Measured on NiTe (P63/mmc): cohesive energy 660 kJ/mol (heats of formation).", "Measured on NiTe (NiAs type, P63/mmc): density 8.5 g/cm³ (X-ray density, X-ray powder diffraction).", "Measured on NiTe (imgreite, P63/mmc): density 8.47 g/cm³ (calculated from X-ray cell).", "Measured on NiTe (NiAs type, P63/mmc): density 8.08 g/cm³ (powder, pycnometry).", "Measured on NiTe (NiAs type, P63/mmc): formation enthalpy -37.6 kJ/mol, or -0.195 eV/atom (298 K).", "Measured on NiTe (hexagonal, P63/mmc): formation enthalpy -35.6 kJ/mol, or -0.184 eV/atom (298 K).", "Measured on NiTe (NiAs type, P63/mmc): formation enthalpy -8.52 kcal/mol (298 K).", "Measured on NiTe (P63/mmc): volume 18.45 Å³/atom (diffraction).", "Measured on NiTe (P63/mmc): volume 18.15 Å³/atom (diffraction)."], "structure": {"origin_choice": 2, "cell": {"a": 3.705, "c": 6.048}, "sites": [["Ni", "2a", 0.75, 0.25, 0], ["Te", "2c", 0.25, 0.25, 0.2788]], "relaxed_in": "r²SCAN+rVV10", "before_relaxation": {"source": "a calculated one from the Open Quantum Materials Database", "space_group": "P4/nmm", "origin_choice": 2, "cell": {"a": 3.726, "c": 5.862}, "sites": [["Ni", "2a", 0.75, 0.25, 0], ["Te", "2c", 0.25, 0.25, 0.2915]]}}, "notes_on_the_results": {"notes": ["Through its 4 Te, Ni shares edges with 4 Ni, and corners with 4 Ni (Ni–Te–Ni 95°).", "The strongest bonds, judged by their lengths, form layers, and the shortest contact between those is Te–Te at 3.74 Å.", "The crystal lies 38 meV per atom above another structure of this formula, one built by analogy with a form of NiSe, in space group R3m. That structure has a formation energy of −0.208 eV per atom and 18.8 Å³ per atom, and is listed with 6 atoms in its primitive cell. On its own mesh of k-points, that structure's gap is zero in r²SCAN+rVV10.", "The Ni₃Te₂ in the mixture lies 9 meV per atom below a measured form, which is in space group P2_1/m (COD 1533591).", "Another structure of this formula, one from the Materials Project in space group R-3m, lies 12 meV per atom below the crystal.", "DFT often gives a metal weak moments that the real one lacks, so this one's may not be real.", "The Ni ions lie on a symmetry axis and, by a rough count from the net moment, may have their d level partly filled, and no run started from a Jahn–Teller distortion that alternates from ion to ion. So r²SCAN+rVV10 could have missed a gap that needs such a distortion, or an order of the orbitals or charges."]}, "run_times": {"relaxation_and_ground_state": ["The learned potential PET-OMat, first guess at the structure, which DFT may not use (4 atoms): 10 s on 4 vCPUs (AMD EPYC).", "r²SCAN+rVV10 single point, 7 runs: from 10 s (4 atoms, 128 k-points, spin-polarised) to 33 s (8 atoms, 256 k-points, spin-polarised, light settings) on 4 vCPUs (Intel Xeon), summing to 2.3 min.", "r²SCAN+rVV10 single point, 4 runs (spin-polarised, light settings): from 6 s (8 atoms, 256 k-points) to 21 s (16 atoms, 128 k-points) on 16 vCPUs, summing to 53 s.", "r²SCAN+rVV10 relaxation, 3 runs (spin-polarised): from 17 s (4 atoms, 486 k-points, 7 steps) to 25 s (8 atoms, 1,296 k-points, 5 steps) on 16 vCPUs, summing to 60 s.", "r²SCAN+rVV10 single point (4 atoms, 512 k-points, spin-polarised, light settings): 94 s on 4 vCPUs (Intel Xeon).", "r²SCAN+rVV10 single point with band energies (8 atoms, 1,296 k-points, bands at 149 k-points, spin-polarised): 16 s on 16 vCPUs (AMD EPYC).", "r²SCAN+rVV10 single point with density of states (8 atoms, 128 k-points, 1,024-point k-mesh for the density of states, spin-polarised): 15 s on 16 vCPUs (Intel Xeon).", "r²SCAN+rVV10+SOC single point with density of states (8 atoms, 128 k-points, 1,024-point k-mesh for the density of states): 51 s on 16 vCPUs (Intel Xeon).", "Together these used 68 vCPU-minutes."]}}